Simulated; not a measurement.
{"formula": "Sr2Rh4GaSb3", "space_group": "P-4m2", "property": "surface energy and work function", "of": {"face": "(1 0 1)", "terminations": ["half a plane of Sr, with RhSb at 1.03 Å beneath it as cut", "half a plane of Sr, with RhGa at 1.03 Å beneath it as cut"]}, "method": {"name": "r²SCAN on a slab", "program": "dft", "known_error": "In our r²SCAN tests, work functions were 0.2 eV too low on average and up to 0.7 (37 faces of 16 crystals), and five elements' mean surface energies within 21% of measurement; compounds' are untested."}, "notes": ["The surface stress is rough: in our test on one face of a metal, it went from 0.8 to 1.9 N/m with the mesh and the thickness.", "The cut leaves half of one plane on each side, and a face that ends in a whole plane can have very different values.", "The cut breaks 15.5 Sr–Rh (3.40 to 3.53 Å), 11.6 Sr–Sb (3.40 to 3.44 Å), 5.8 Rh–Sb (2.59 to 2.64 Å), 3.9 Ga–Sb (3.14 Å), 3.9 Rh–Rh (3.14 Å), 3.9 Sr–Ga (3.44 Å) and 1.9 Rh–Ga (2.59 Å) bonds per nm², for the two new faces together.", "The slab's two sides differ, so its energy and stress are their means, and any pair of numbers is in the order of the terminations.", "The slab is bare and stoichiometric. A learned potential (PET-OMat) chose its cut and starting positions, from which r²SCAN relaxed it, with its middle held. A reconstruction may have been missed, and no other thickness was tried.", "The values leave out spin–orbit coupling."], "structure": {"cell": {"a": 4.439, "c": 10.762}, "sites": [["Sr", "2g", 0, 0.5, 0.2555], ["Rh", "1a", 0, 0, 0], ["Rh", "1b", 0.5, 0.5, 0], ["Rh", "2g", 0, 0.5, 0.6237], ["Ga", "1c", 0.5, 0.5, 0.5], ["Sb", "1d", 0, 0, 0.5], ["Sb", "2g", 0, 0.5, 0.8665]], "relaxed_in": "r²SCAN", "starting_structure": "a calculated one from the Alexandria database", "slab": {"atoms": 60, "thickness_A": 12.3, "surface_cell": {"a": 8.88, "b": 11.64, "gamma": 90.0}}}, "values": {"mean_surface_energy_J_per_m2": 0.99, "work_function_eV": [2.87, 2.72], "mean_tensile_surface_stress_averaged_over_directions_N_per_m": 1.3, "outer_atoms_move_out_from_slab_middle_A": [{"Sr": -0.19}, {"Sr": -0.21}]}, "ground_state": {"method": "r²SCAN", "program": "dft", "energy_above_hull_meV_per_atom": 17, "magnetic_order": "none"}, "notes_on_the_results": {"notes": ["Another cut of this face gives 1.01 J/m², as the mean of its two sides."]}, "run_times": {"this_property": ["The learned potential PET-OMat, first guess at the structure, which DFT may not use (10 atoms): 10 s on 4 vCPUs (AMD EPYC).", "The learned potential PET-OMat, screening and relaxations of candidate slabs, 4 runs (at most 112 atoms): from 22 s (1 face) to 4.3 min (13 faces) on 16 vCPUs, summing to 6.0 min.", "r²SCAN relaxation in a fixed cell, 5 runs (cell with vacuum): from 23 s (10 atoms, 81 k-points, 4 steps) to 3.1 min (60 atoms, 20 k-points, 7 steps) on 16 vCPUs, summing to 6.0 min.", "r²SCAN single point, 9 runs: from 16 s (10 atoms, 1,170 k-points) to 5.2 min (60 atoms, 35 k-points, cell with vacuum) on 16 vCPUs, summing to 12 min.", "r²SCAN single point (10 atoms, 169 k-points, cell with vacuum): 39 s on 4 vCPUs (AMD EPYC).", "Together these used 6.3 vCPU-hours.", "These runs were for 5 cuts of its faces together."]}}